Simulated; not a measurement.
{"formula": "Ba2EuI6", "space_group": "P-62m", "property": "relaxed structure and formation energy", "method": {"name": "r²SCAN+rVV10", "program": "our DFT code"}, "notes": ["A learned potential took the relaxation's first steps, and DFT finished it. No distortion of lower symmetry was looked for, except any that an order of spins or orbitals brings, so the crystal may be unstable against one.", "The values with spin–orbit coupling rest on a further run, with no atom moved and the spins started along c. All the others leave it out. In our tests on six compounds, our DFT code and VASP differed by 0.01 eV per atom on average in the coupling's effect on the formation energy.", "The hull is built from a list of measured and predicted phases of these elements, in the same method. Most of those were relaxed by a learned potential and then loosely by DFT, which in a few left the potential's cell as it was.", "A label such as I1 counts that element's sites, in the structure's order.", "The formation energy is relative to bcc Ba, distorted bcc Eu (antiferromagnetic in r²SCAN+rVV10) and solid I₂.", "r²SCAN can make the volume of a compound of divalent Eu 5% too small.", "With spin–orbit coupling a gap in r²SCAN+rVV10 is usually too narrow, so it needn't be nearer the real one than the gap without.", "r²SCAN+rVV10 can choose the wrong magnetic order, or give one to a crystal that really has none."], "caution": "Some of these results are doubtful; see the notes after them.", "values": {"formation_energy_eV_per_atom": -2.017, "energy_above_hull_meV_per_atom": 0, "cohesive_energy_eV_per_atom": 3.75, "band_gap_eV": 0.78, "gap_is_direct": true, "least_direct_gap_eV": 0.78, "density_g_per_cm3": 5.58, "volume_Å3_per_atom": 39.3, "magnetic_order": "ferromagnetic", "kind_of_order_is_decided_in_this_method": false, "net_moment_μB_per_formula_unit": 7.0, "formation_energy_with_spin_orbit_eV_per_atom": -1.996, "band_gap_with_spin_orbit_eV": 0.49, "dimensions_of_bonding": 3, "is_polar": false, "nearest_neighbours_Å": {"Eu–I": 3.35, "Ba–I": 3.49}, "neighbours": {"Ba": "9 I (3 at 3.49 and 6 at 3.70 Å)", "Eu": "9 I (6 at 3.35 and 3 at 3.69 Å) [EuI₉ tricapped trigonal prism]", "I1": "2 Eu at 3.35 Å and 2 Ba at 3.49 Å", "I2": "1 Eu at 3.69 Å and 4 Ba at 3.70 Å"}, "lowest_mixture_of_other_formulas": [{"formula": "BaI2", "space_group": "Pnma", "share_of_atoms": 0.667, "formation_energy_eV_per_atom": -2.096, "structure_is_from": "the Materials Project"}, {"formula": "EuI2", "space_group": "Pnma", "share_of_atoms": 0.333, "formation_energy_eV_per_atom": -1.856, "structure_is_from": "the Materials Project"}], "energy_above_that_mixture_meV_per_atom": -1}, "structure": {"cell": {"a": 9.116, "c": 4.914}, "sites": [["Ba", "2c", "1/3", "2/3", 0], ["Eu", "1b", 0, 0, 0.5], ["I", "3f", 0.2491, 0, 0], ["I", "3g", 0.5947, 0, 0.5]], "relaxed_in": "r²SCAN+rVV10", "before_relaxation": {"source": "a calculated one from the Alexandria database", "space_group": "P-62m", "cell": {"a": 9.219, "c": 5.021}, "sites": [["Ba", "2c", "1/3", "2/3", 0], ["Eu", "1b", 0, 0, 0.5], ["I", "3f", 0.2484, 0, 0], ["I", "3g", 0.5947, 0, 0.5]]}}, "notes_on_the_results": {"notes": ["Another state ties with parallel spins, which are shown by convention.", "Through its 9 I, Ba shares faces with 5 Ba, edges with 6 Eu, and corners with 6 Ba. Through its 9 I, Eu shares faces with 2 Eu, and edges with 12 Ba.", "Learned potentials relaxed some other structures of this formula and put them higher, and DFT didn't calculate them, so one may still be lower. The nearest are in space groups P2_1/c, P-4b2 and P321, and are estimated to lie about 20, 35 and 60 meV per atom higher.", "The relaxed crystal is itself among the listed phases, one built by analogy.", "The magnetic order is undecided, since the lowest states are too close to rank with confidence.", "The band gap is direct, at Γ. Both edges of the gap belong to the majority spin. The valence bands are as high at M, to within 0.01 eV. r²SCAN puts europium's filled 4f states too high, so the real gap may be much wider than r²SCAN's."], "on_the_method": {"known_error": "On compounds with a large volume per atom in our tests, it missed measured formation enthalpies by 0.06 eV per atom and volumes by 1.7% on average. Its competing phases and elements may have used any of our builds. Put on one zero, their energies agreed within 0.13 meV per atom in nine of ten, but about one magnetic run in fifty ended in another state."}}, "run_times": {"relaxation_and_ground_state": ["The learned potential PET-OMat, first guess at the structure, which DFT may not use (9 atoms): 7 s on 4 vCPUs (Intel Xeon).", "Our DFT code, r²SCAN+rVV10 single point, 3 runs (9 atoms, spin-polarised): from 32 s (45 k-points) to 49 s (128 k-points) on 4 vCPUs (Intel Xeon), summing to 1.9 min.", "Our DFT code, r²SCAN+rVV10 single point, 3 runs (18 atoms, 48 k-points, spin-polarised, light settings): 18 to 26 s each on 16 vCPUs (Intel Xeon), summing to 65 s.", "Our DFT code, r²SCAN+rVV10 relaxation, 3 runs (spin-polarised): from 12 s (9 atoms, 96 k-points, 5 steps) to 30 s (9 atoms, 128 k-points, 2 steps) on 16 vCPUs, summing to 71 s.", "Our DFT code, r²SCAN+rVV10 single point with band energies, 2 runs (9 atoms, 128 k-points, spin-polarised): 13 s (bands at 8 k-points) and 58 s (bands at 54 k-points) on 16 vCPUs (Intel Xeon).", "Our DFT code, r²SCAN+rVV10 single point with band energies (9 atoms, 45 k-points, bands at 8 k-points, spin-polarised): 31 s on 4 vCPUs (Intel Xeon).", "Our DFT code, r²SCAN+rVV10+SOC single point with band energies, 2 runs (9 atoms, 45 k-points): 14 s (bands at 8 k-points) and 41 s (with a search for the band edges over many further k-points) on 16 vCPUs.", "Together these used 80 vCPU-minutes."]}}